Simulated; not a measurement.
{"formula": "Na2TlAsS4", "space_group": "Pmn2_1", "property": "Bader charges", "method": {"name": "r²SCAN+rVV10, with Bader's analysis of the density", "program": "our DFT code", "known_error": "In our tests on over 100 crystals, our DFT code's and VASP's mean charges of an element differed by 0.01 e in the median, and by about 0.3 e at most, in perchlorates, where our DFT code's match a calculation with all the electrons."}, "notes": ["Sites are numbered by element in the order of the structure's list, and are given only where an element's atoms differ by 0.05 e or more.", "A Bader charge is not an oxidation state: in a salt it's usually smaller, and in an alloy it also counts how the atoms share the space.", "Our own script averages the atoms' charges, and gives any maximum of the density on a bond between two like atoms of a non-metal or metalloid to those atoms.", "The values leave out spin–orbit coupling.", "The remaining notes are on the crystal's structure and ground state.", "The gap in r²SCAN+rVV10 is typically 20 to 30% too narrow, by our tests."], "caution": "The crystal's structure or ground state is in some doubt; see the notes after the results.", "values": {"mean_charges_e": {"Na": 0.86, "Tl": 0.61, "As": 1.2, "S": -0.89}, "charges_of_unlike_sites_e": {"S1": -0.87, "S2": -0.85, "S3": -0.91}, "mean_basin_volumes_Å3": {"Na": 9.9, "Tl": 31.4, "As": 14.2, "S": 33.2}}, "structure": {"cell": {"a": 10.292, "b": 6.557, "c": 5.88}, "sites": [["Na", "4b", 0.2534, 0.2324, 0], ["Tl", "2a", 0, 0.1925, 0.4762], ["As", "2a", 0, 0.6612, 0.0841], ["S", "2a", 0, 0.3473, 0.9623], ["S", "2a", 0, 0.6351, 0.4528], ["S", "4b", 0.1809, 0.81, 0.9861]], "relaxed_in": "r²SCAN+rVV10", "starting_structure": "a calculated one from the Alexandria database"}, "ground_state": {"method": "r²SCAN+rVV10", "program": "our DFT code", "energy_above_hull_meV_per_atom": 36, "magnetic_order": "none"}, "notes_on_the_results": {"notes": ["The remaining notes are on the crystal's structure and ground state.", "The crystal's relaxation moved far from the starting structure."]}, "run_times": {"this_property": ["Our DFT code, r²SCAN+rVV10 single point with Bader charges (16 atoms, 108 k-points): 20 s on 16 vCPUs (Intel Xeon)."]}}